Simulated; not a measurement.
{"property": "capture of carriers at a defect's level", "host": "zinc-blende GaP", "formula": "GaP", "space_group": "F-43m", "defect": "Sb on a site of Ga", "symbol": "Sb_Ga", "level": "(+1/0)", "series": ["Capture at the levels of Sb_Ga in zinc-blende GaP", "Capture at the (+1/0) level of Sb_Ga in zinc-blende GaP, alone and with a neighbouring defect", "Capture at the (+1/0) level of defects on a site of Ga in zinc-blende GaP", "Capture at the (+1/0) level of Sb on a cation's site, in several hosts"], "method": "Every value is calculated by DFT, and not measured, in our plane-wave PAW DFT code. Each is under its method's name: the screened hybrid HSE06; DD-r²SCAN, which is r²SCAN with a share of 1/ε∞ = 0.107 of unscreened exact exchange; the middle-range hybrid HISS; or plain r²SCAN, whose gap is too narrow. The cell has 216 sites, on r²SCAN's lattice, with one mean-value k-point and smooth cutoffs centred on 300 eV (HSE06 and HISS) and 360 eV (DD-r²SCAN and r²SCAN). Each charge's start came from a search of many sites, shapes and spins in r²SCAN and HSE06. HSE06 relaxed those starts. To find two states that a downhill path joins, one charge's structure is then given the other charge and relaxed. Each method relaxed both states at those spins, and followed each along the line through the minima, with closed shells kept unpolarised. Lower electronic states were searched for at both minima's structures, and not at the other points. The points take a looser SCF tolerance than the default, which moved a test's energy by under 0.2 meV. Where the carrier leaves its orbital on the defect, the difference of the two curves is extended as a straight line. Levels have Kumagai and Oba's correction (Phys. Rev. B 89, 195205), and count from that method's own band edges. The ions beyond the cell are added, as a second vibration that a point charge displaces, to the relaxation energies, Huang–Rhys factors, light, barriers and cross-sections. Cross-sections follow Alkauskas, Yan and Van de Walle (Phys. Rev. B 90, 075202), on each method's anharmonic curves. All take HSE06's electron–phonon coupling with the bands within 26 meV of the edge, uncorrected for the cell's charge, and a point charge's Sommerfeld factor at HSE06's harmonic mean mass. That analysis is by our own code. There is no spin–orbit coupling, dispersion term, vibrational entropy or narrowing of the gap by vibrations.", "lab_check": {"result": "This kind missed most of the marks that were set before it was compared with measurements. Only its levels passed. The figures are HSE06's, mostly for Si, Ge and GaN, and no gate oxide or silicon nitride was checked.", "levels": "Passed in HSE06 and DD-r²SCAN, and missed in the other two. 55 of 57 were found, and missed by 0.13 eV on average (10% of the gap), and by up to 0.67. DD-r²SCAN's missed by 0.13, HISS's by 0.18 and r²SCAN's by 0.28. Differences within a host missed by 0.14 eV, which is 90% of their mean size, though those over 0.2 eV had the right sign in 93% of pairs. The only three in oxides (Ga₂O₃ and ZnO) were all about 0.4 eV too shallow (34 to 71% of their depth). HSE06's gaps of GaN and AlN are 8% too narrow, and the other hybrids' 5 to 16% too wide. Oxides' gaps may be further off.", "relaxation_energies": "Missed. 20 were too large by 0.17 eV on average (53% of the measured mean), as an offset and not a factor, and the other hybrids' were larger still. In GaN about 0.07 eV of that comes from how the measured ones are defined. Changes within a host were good to 28%, and those over 0.1 eV had the right sign in 96% of pairs. Ten phonon energies were 37% too low, largely as they leave out the ions beyond the cell.", "light": "Missed. All 16 energies were too low, by 0.45 eV on average (17%; DD-r²SCAN's missed by 12% and HISS's by 11%) and by up to 1.3 in ZnO, though changes over 0.2 eV within a host all had the right sign. Ten widths in GaN were within 11% on average, but their order was unreliable.", "cross_sections": "Missed badly. 30 of 44 got a value. The 16 that release under three times their relaxation energy were off by a median factor of 10, and by up to 10⁵. The other 14 were off by a median factor of about 6,000, and by up to 10¹⁰ or more, nearly all too low, as were all 7 at attractive centres.", "barriers": "Missed. The cross-sections' own had a value for only 11, which missed by 0.02 eV on average, or as much as their size. Of the 16 classical barriers on the curves, 8 were under 0.1 eV, and the rest were 0.12 to 2.3 eV. So a high barrier or a small cross-section here doesn't show that the real capture is slow."}, "known_error": "A random sample, of 69 levels of 25 defects, was repeated in HSE06 in a cell about twice as large, at one k-point. In gaps over 2 eV the levels moved by 0.3% of the gap on average, the relaxation energies by 1.5% of their mean and the barriers by 5% of theirs. In narrower gaps those were 1.3%, 7% and 27%, the last mostly in a few cases. Cross-sections typically moved under twofold, but at worst by over 10⁵ (in Ge). By the later, fuller set of those repeats, about one in nine distances between the minima, and one in seven Huang–Rhys factors, moved by 10% or more. Searching 26 crossings in all coordinates changed their barriers by about 20% of their mean, and lowered 5 by over 0.1 eV. In a small cell, VASP's HSE06 repeated 172 sums of the two relaxation energies to 0.3% of their mean in the wider gaps, and to 0.5% in the narrower. In one more it ended in another electronic state, and was 55% higher. A barrier that rests on an extended curve is rough. Searching 47 defects again, with three times the random moves, found a state that was over 0.1 eV lower at 5 of their 154 stable charges (3%), all in oxides.", "definitions": "Q is the mass-weighted distance along the straight line from the higher charge's minimum (x = 0) to the lower's (x = 1). A charge's relaxation energy is its energy at the other's structure above its own minimum. Its phonon energy is from the cell's curvature along Q about that minimum, and its Huang–Rhys factor counts the phonons in its relaxation. A barrier on the curves is the least classical energy at which the two states meet, with the carrier at its band's edge. Tunnelling or a crossing off the line can make a real activation energy far lower, and a repulsive centre's field adds to it. Marcus's is (released − λ)²/4λ, for the mean relaxation energy λ, where the two are within twofold. A capture is inverted if it releases more than the final charge's relaxation energy. Light's energies are vertical ones, between the level and that band's edge. They're given where they lie in the gap and both charges keep the carrier on the defect, and don't show that it glows. A width is at half height, for a Gaussian. It takes one vibration along the line for all those in the cell, and so is narrower than they would give wherever soft and stiff ones both take part. A cross-section is for direct capture by many phonons alone, into one final structure, and is the coefficient over √(3kT/m), with the density-of-states mass. It leaves out capture through excited or hydrogen-like states, other vibrations, Auger capture and light, so a real one can be far larger. The carrier is taken to be in its band, though many oxides trap holes by themselves. A host's atom between the sites, with an empty site beside it, has sometimes just swung aside by about 1 Å, with its bonds whole. A small v is a vacancy.", "notes_with_values_in_HSE06_unless_they_name_another_method": ["Some of these results are doubtful; see the notes after them."], "band_gap_eV": {"HSE06": 2.26, "DD-r²SCAN": 2.35, "HISS": 2.54, "r²SCAN": 1.85}, "level_above_valence_band_eV": {"HSE06": 1.39, "DD-r²SCAN": 1.43, "HISS": 1.68, "r²SCAN": 1.11}, "distance_between_the_minima_u½Å": {"HSE06": 4.87, "DD-r²SCAN": 4.18, "HISS": 4.07, "r²SCAN": 4.09}, "longest_move_of_an_atom_Å": {"HSE06": 0.32, "DD-r²SCAN": 0.27, "HISS": 0.26, "r²SCAN": 0.25}, "part_of_each_relaxation_energy_from_ions_beyond_the_cell_eV": 0.02, "states": [{"charge": 1, "net_spin_μB": 1, "structure_in_HSE06": "One Sb lies on a 4-fold site of Ga, with 4 P at 2.55 to 2.58 Å.", "relaxation_energy_eV": {"HSE06": 0.32, "DD-r²SCAN": 0.28, "HISS": 0.31, "r²SCAN": 0.26}, "phonon_energy_meV": {"HSE06": 9, "DD-r²SCAN": 9, "HISS": 10, "r²SCAN": 9}, "Huang_Rhys_factor": {"HSE06": 35.0, "DD-r²SCAN": 28.0, "HISS": 29.0, "r²SCAN": 25.0}}, {"charge": 0, "net_spin_μB": 0, "structure_in_HSE06": "One Sb lies 0.39 Å from a 4-fold site of Ga, with 4 P at 2.61 to 2.62 Å.", "relaxation_energy_eV": {"HSE06": 0.25, "DD-r²SCAN": 0.22, "HISS": 0.25, "r²SCAN": 0.2}, "phonon_energy_meV": {"HSE06": 12, "DD-r²SCAN": 12, "HISS": 13, "r²SCAN": 12}, "Huang_Rhys_factor": {"HSE06": 19.0, "DD-r²SCAN": 17.0, "HISS": 18.0, "r²SCAN": 16.0}}], "electron_capture": {"reaction": "Sb_Ga(+1) + e⁻ → Sb_Ga(0)", "centre": "attractive", "energy_released_eV": {"HSE06": 0.87, "DD-r²SCAN": 0.92, "HISS": 0.86, "r²SCAN": 0.74}, "barrier_on_the_curves_eV": {"HSE06": "not found, as the level stops moving", "DD-r²SCAN": "not found, as the level stops moving", "HISS": "not found, as the level stops moving", "r²SCAN": "not found, as the level stops moving"}, "Marcus's_barrier_eV": {"HSE06": 0.3, "DD-r²SCAN": 0.44, "HISS": 0.29, "r²SCAN": 0.29}, "emitted_light_eV": {"HSE06": 0.62, "DD-r²SCAN": 0.7, "HISS": 0.6, "r²SCAN": 0.54}, "its_width_at_0_K_eV": {"HSE06": 0.11, "DD-r²SCAN": 0.12, "HISS": 0.12, "r²SCAN": 0.11}, "absorbed_light_that_frees_the_carrier_eV": {"HSE06": 1.19, "DD-r²SCAN": 1.2, "HISS": 1.17, "r²SCAN": 1.0}, "no_cross_section": "The curves give none."}, "hole_capture": {"reaction": "Sb_Ga(0) + h⁺ → Sb_Ga(+1)", "centre": "neutral", "energy_released_eV": {"HSE06": 1.39, "DD-r²SCAN": 1.43, "HISS": 1.68, "r²SCAN": 1.11}, "Marcus's_barrier_eV": {"HSE06": 1.08, "DD-r²SCAN": 1.38, "HISS": 1.72, "r²SCAN": 0.86}, "emitted_light_eV": {"HSE06": 1.07, "DD-r²SCAN": 1.15, "HISS": 1.37, "r²SCAN": 0.85}, "its_width_at_0_K_eV": {"HSE06": 0.16, "DD-r²SCAN": 0.16, "HISS": 0.17, "r²SCAN": 0.15}, "absorbed_light_that_frees_the_carrier_eV": {"HSE06": 1.64, "DD-r²SCAN": 1.66, "HISS": 1.94, "r²SCAN": 1.31}, "doubts_on_the_cross_section": "In HSE06 the capture releases over three times its relaxation energy, where one vibration gives far too little, and other routes usually take over.", "direct_multiphonon_cross_section_at_300_K_cm²": {"HSE06": "under 1e-24", "DD-r²SCAN": "under 1e-24", "HISS": "under 1e-24", "r²SCAN": 2e-24}, "in_HSE06": {"coupling_eV_per_u½Å": 0.0037, "coupling_taken_at": "Sb_Ga(+1)", "Sommerfeld_factor_at_300_K": 1.0}}, "agreement_between_methods": {"the_level_lies": {"in the gap's upper half": "HSE06, DD-r²SCAN, HISS and r²SCAN"}, "the_electron's_capture_is": {"inverted": "HSE06, DD-r²SCAN, HISS and r²SCAN"}, "the_hole's_capture_is": {"inverted": "HSE06, DD-r²SCAN, HISS and r²SCAN"}, "range_of_λ_among_the_hybrids_as_percent_of_its_mean": 11}, "atoms_in_HSE06": {"orbital_that_takes_the_carrier": "By Löwdin's projections at x = 0.5 and one k-point, which can make like atoms differ, it has 20% on Sb1 (mostly s), 17% on P3 (mostly p), 17% on P4 (mostly p) and 17% on P2 (mostly p), and 5% on the half of the atoms that is furthest from the defect.", "bonds_and_near_distances_that_change_most_Å_from_+1_to_0": ["P1–Sb1 2.547 → 2.606", "Ga4–P2 2.363 → 2.318", "Ga5–P2 2.363 → 2.318", "Ga2–P4 2.363 → 2.318", "Ga1–P3 2.363 → 2.318", "Ga3–P3 2.362 → 2.318"], "columns": "atom | place at x = 0, in Å from the defect's middle | move to x = 1, in Å | moments at x = 0 and 1, in μB | Bader charges likewise", "nearest_atoms": ["Sb1 | 0.00 0.00 0.00 | 0.18 -0.18 0.18 | 0.12 0.00 | 0.82 0.82", "P1 | -1.47 1.47 -1.47 | 0.15 -0.15 0.15 | 0.08 0.00 | -0.87 -0.90", "P2 | -1.56 -1.45 1.45 | -0.14 -0.02 0.02 | 0.17 0.00 | -0.87 -0.95", "P3 | 1.45 1.56 1.45 | 0.02 0.14 0.02 | 0.17 0.00 | -0.87 -0.96", "P4 | 1.45 -1.45 -1.56 | 0.02 -0.02 -0.14 | 0.17 0.00 | -0.87 -0.95", "Ga1 | 2.75 2.83 -0.06 | 0.02 0.04 0.01 | 0.01 0.00 | 0.97 0.97", "Ga2 | 2.75 0.06 -2.83 | 0.02 -0.01 -0.04 | 0.01 0.00 | 0.97 0.97", "Ga3 | -0.06 2.83 2.75 | 0.01 0.04 0.02 | 0.01 0.00 | 0.97 0.97", "Ga4 | -2.83 0.06 2.75 | -0.04 -0.01 0.02 | 0.01 0.00 | 0.97 0.97", "Ga5 | -2.83 -2.75 -0.07 | -0.04 -0.02 0.01 | 0.01 0.00 | 0.97 0.97"]}, "curves_in_HSE06": {"columns": "x | Q in u½Å | the cell's energy in eV above its own minimum, of Sb_Ga(+1) | of Sb_Ga(0). Brackets mark a point that the curve leaves out, as one charge's electrons are changing their state there or before it, and a dash one that wasn't obtained.", "points": ["-2.68 | -13.05 | 2.594 | (2.484)", "-2.06 | -10.02 | 1.414 | (1.551)", "-1.51 | -7.33 | 0.679 | 0.968", "-0.78 | -3.79 | 0.146 | 0.501", "0.00 | 0.00 | 0.000 | 0.221", "0.25 | 1.22 | 0.015 | 0.146", "0.50 | 2.43 | 0.062 | 0.075", "0.75 | 3.65 | 0.154 | 0.022", "1.00 | 4.87 | 0.300 | 0.000", "1.66 | 8.07 | 0.992 | 0.211", "2.08 | 10.13 | 1.685 | 0.624", "2.57 | 12.50 | 2.710 | 1.405", "3.09 | 15.03 | 4.042 | 2.587"]}, "host_crystal": {"primitive_cell_Å": ["2.7260 -2.7260 0.0000", "-2.7260 0.0000 -2.7260", "2.7260 2.7260 0.0000"], "supercell_matrix": [[-3, -6, -3], [-3, 0, 3], [-3, 0, -3]], "nearest_image_Å": 16.4, "means_over_directions_in_r²SCAN": {"optical_permittivity": 9.38, "static_permittivity": 11.4, "mean_longitudinal_optical_phonon_meV": 49}, "masses_of_one_band_and_valley_in_HSE06": {"electron": {"density_of_states": 0.38, "harmonic_mean": 0.3}, "hole": {"density_of_states": 0.66, "harmonic_mean": 0.23}}}, "notes_on_the_results": {"notes_with_values_in_HSE06_unless_they_name_another_method": ["In HSE06, DD-r²SCAN, HISS and r²SCAN the level stops moving along the line before it reaches the conduction band. An excited state, which an extended curve may follow, or other motions could still take it there, so this doesn't show that electrons are captured slowly.", "In this host bonds that should be equal can come out slightly unequal. "]}, "run_times": ["HSE06 relaxation and search for lower electronic states in our DFT code, 3 runs (216 atoms): 24 to 34 s each on one H100.", "HSE06 in our DFT code: both charges' relaxations, the points of both curves, and the searches for lower electronic states (216 atoms): 238 s on one H100.", "HSE06 relaxation of the perfect supercell, and band edges in the primitive cell, in our DFT code (216 atoms): 12 s on one H100.", "HSE06 electron–phonon couplings with the band edges in our DFT code (216 atoms): 232 s on one H100.", "DD-r²SCAN in our DFT code: both charges' relaxations, the points of both curves, and the searches for lower electronic states (216 atoms): 333 s on one H100.", "DD-r²SCAN relaxation of the perfect supercell, and band edges in the primitive cell, in our DFT code (216 atoms): 23 s on one H200.", "HISS in our DFT code: both charges' relaxations, the points of both curves, and the searches for lower electronic states (216 atoms): 287 s on one H100.", "HISS relaxation of the perfect supercell, and band edges in the primitive cell, in our DFT code (216 atoms): 26 s on one H100.", "r²SCAN in our DFT code: both charges' relaxations, the points of both curves, and the searches for lower electronic states (216 atoms): 2,196 s on 32 vCPUs (AMD EPYC 9755).", "r²SCAN relaxation of the perfect supercell, and band edges in the primitive cell, in our DFT code (216 atoms): 112 s on 32 vCPUs (Intel Xeon)."]}